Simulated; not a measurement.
{"material": "I4/mcm Ni₂B(110) on I4/mmm Pt₂Si(101)", "family": "joints between two conductors", "design": {"substrate": "Pt2Si", "film": "Ni2B", "fit": 1}, "method": "One abrupt interface between two stoichiometric slabs in vacuum, at 0 K, with the film strained to the substrate. Indices are on the axes of each space group's standard setting. Each crystal was relaxed beforehand in r²SCAN+rVV10 in VASP. The learned potential PET-MAD ranked its faces and endings, and with D3 chose the arrangement, and but for magnetic metals and some other magnets set the film's thinning and inner displacements and each slab's far face, which DFT holds as they are. r²SCAN+rVV10 in our DFT code (PAW, 480 eV, dipole correction) relaxed up to 6 Å on each side of the interface, and the same atoms of each slab alone, for up to three pairs of endings. The values are those of the pair with the highest work of separation less the cost of its two cuts, which is the potential's less what the bare slabs gain in DFT.", "check_against_measurements": {"summary": "The works were compared with published values for 30 pairs. The 6 pairs of solid elements, whose values rest on estimated surface energies, were 0.27 J/m² off (root mean square), but the 24 of a metal on a carbide, nitride or boride, mostly measured as liquid drops and then raised by 28% (the median by which the solid metals' calculated surface energies exceed their liquids' measured surface tensions), were 1.3 J/m² too high on average, and their differences hardly beat predicting none (1.15 against 1.26 J/m²). The work functions of 41 faces, nearly all of elements, were 0.31 eV off, and 0.11 eV too low on average. Works between other compounds, and the distance, are unchecked. About a fifth of the library was added after this comparison: most of its magnets, ordered alloys and semimetals, every crystal of over 24 atoms, and those with Pr, Nd or a noble gas.", "properties": {"work of separation": {"bar": "missed, with an error in a change of 1.18 J/m², against a bar of 0.45 and 1.44 for predicting no change", "least_change_taken_as_resolved": "1.45 J/m²"}, "contact potential": {"bar": "missed, with an error in a change of 0.41 eV, against a bar of 0.30 and 0.82 for predicting no change", "least_change_taken_as_resolved": "0.45 eV"}}}, "warnings": ["Nothing tests how far the two crystals would react in time, or whether this interface could be grown. Other faces, endings or oxygen contents can give very different values."], "substrate": {"formula": "Pt2Si", "space_group": "I4/mmm", "lattice_lengths_A": [3.938, 3.938, 5.954], "face": "(101)", "cells_in_the_ending": 1, "outer_planes_before_relaxing": "Pt, Si at 0.8 Å, Pt at 1.6 Å", "on_the_relaxed_bare_face": "each element's outermost atom lies at a depth of 0.0 Å for Pt and 0.5 Å for Si", "bare_work_function_eV": 5.05}, "film": {"formula": "Ni2B", "space_group": "I4/mcm", "lattice_lengths_A": [4.922, 4.922, 4.195], "face": "(110)", "cells_in_the_ending": 1, "outer_planes_before_relaxing": "Ni₂, Ni at 1.2 Å, B₂ at 1.7 Å, Ni at 2.3 Å", "on_the_relaxed_bare_face": "each element's outermost atom lies at a depth of 0.0 Å for Ni and 1.6 Å for B", "note": "The lattice lengths are the unstrained crystal's, and the bare levels the strained film's.", "bare_work_function_eV": 4.8}, "fit": "1 cell of Ni₂B(110) on 1 of Pt₂Si(101), with [1-11] along [010], in 14.1 Å² and 36 atoms; the film is strained by +0.3% and −4.0% in the plane and +1.7% along its normal", "values": {"work_of_separation_J_per_m2": 4.34, "shortest_distance_across_A": 2.3, "contact_potential_eV": -0.25}, "standard_errors": {}, "definitions": {"work_of_separation_J_per_m2": "The energy to part the interface into two relaxed slabs, with the film still strained.", "shortest_distance_across_A": "The shortest distance between an atom of the substrate and one of the film.", "contact_potential_eV": "The film's work function less the substrate's, on the bare faces that join."}, "search": ["the learned potential PET-MAD, with D3's dispersion, relaxed 32 placings of 2 pairs of endings, and has a work of separation of 4.59 J/m² for this one", "Pt₂Si ends, before relaxing and in one cell of its face, in Pt, Si at 0.8 Å, Pt at 1.6 Å", "Ni₂B ends, before relaxing and in one cell of its face, in Ni₂, Ni at 1.2 Å, B₂ at 1.7 Å, Ni at 2.3 Å"], "other_endings": ["in the same DFT with Ni₂B ending in Ni, B₂ at 0.6 Å, Ni at 1.1 Å, Ni₂ at 2.3 Å, which ranks 0.33 J/m² behind: contact potential −0.40 eV and work of separation 4.00 J/m², with a bare work function of 4.66 eV for Ni₂B and Ni–Si nearest across (its joined cell's furthest atom, of Pt, moved 0.08 Å)"], "bonding": "shortest distance across 2.30 Å (Ni–Si, the film's atom first); contacts within 1.17 times their covalent radii and 0.7 Å of both atoms' shortest: Ni–Si 7.1 per nm² at 2.30 Å, Ni–Pt 49.8 per nm² at 2.60–2.85 Å", "structure": {"cell_A": [[3.938, 0.0, 0.0], [1.969, 3.569, 0.0], [0.0, 0.0, 40.32]], "symbols": "Pt Si Pt Pt Si Pt Pt Si Pt Pt Si Pt Ni B B Ni Ni Ni Ni B B Ni Ni Ni Ni B B Ni Ni Ni Ni B B Ni Ni Ni", "substrate_atoms": 12, "positions_from_the_learned_potential_A": [[1.97, 1.59, 7.43], [3.94, 0.38, 7.91], [3.94, 2.79, 8.87], [3.94, 0.42, 10.44], [3.94, 2.77, 11.28], [1.97, 1.55, 12.08], [3.94, 2.64, 13.72], [1.97, 1.42, 14.53], [3.94, 0.19, 15.35], [1.97, 1.36, 16.96], [3.94, 0.16, 17.81], [3.94, 2.51, 18.57], [3.93, 2.5, 32.89], [2.95, 0.71, 32.36], [1.97, 2.5, 32.33], [0.98, 0.71, 31.81], [4.91, 3.11, 30.58], [2.96, 1.89, 30.58], [0.98, 0.71, 29.44], [1.96, 2.5, 28.84], [2.95, 0.71, 28.82], [3.93, 2.5, 28.24], [1.96, 1.32, 27.07], [3.94, 0.1, 27.07], [3.93, 2.5, 25.9], [2.95, 0.71, 25.31], [1.96, 2.5, 25.29], [0.98, 0.71, 24.71], [4.91, 3.11, 23.54], [2.96, 1.89, 23.54], [0.97, 0.71, 22.38], [1.97, 2.48, 21.79], [2.94, 0.73, 21.77], [3.95, 2.51, 21.16], [1.99, 1.34, 20.07], [3.97, 0.12, 20.08]], "relaxed_positions_A": [[1.97, 1.59, 7.43], [3.94, 0.38, 7.91], [3.94, 2.79, 8.87], [3.94, 0.42, 10.44], [3.94, 2.77, 11.28], [1.97, 1.55, 12.08], [3.94, 2.64, 13.72], [1.97, 1.42, 14.53], [3.94, 0.19, 15.35], [1.97, 1.36, 16.97], [3.94, 0.16, 17.81], [3.94, 2.53, 18.59], [3.94, 2.5, 32.93], [2.95, 0.71, 32.4], [1.97, 2.5, 32.36], [0.98, 0.72, 31.84], [4.92, 3.11, 30.62], [2.96, 1.89, 30.61], [0.99, 0.72, 29.47], [1.97, 2.5, 28.88], [2.95, 0.72, 28.85], [3.94, 2.5, 28.28], [1.97, 1.33, 27.1], [3.94, 0.11, 27.1], [3.94, 2.5, 25.93], [2.95, 0.72, 25.34], [1.97, 2.5, 25.32], [0.98, 0.72, 24.74], [4.92, 3.11, 23.57], [2.96, 1.89, 23.57], [0.98, 0.71, 22.4], [1.97, 2.48, 21.82], [2.94, 0.73, 21.8], [3.95, 2.51, 21.18], [1.98, 1.34, 20.08], [3.95, 0.11, 20.1]], "largest_force_eV_per_A": 0.018}, "run_times": ["structure search with the learned potential PET-MAD and D3 (36 atoms): 95 s on 16 vCPUs (AMD EPYC).", "r²SCAN+rVV10 relaxation of a slab in our DFT code, 5 runs (12 to 36 atoms): 28 to 191 s each on 16 vCPUs (Intel Xeon).", "r²SCAN+rVV10 single point of a slab in our DFT code, 5 runs (12 to 36 atoms): 40 to 155 s each on 16 vCPUs (Intel Xeon)."]}